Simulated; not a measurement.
{"formula": "Ce4NS3Cl3", "space_group": "Cmc2_1", "property": "a calculation that gave no result", "of": {"calculation": "a switching path"}, "method": {"name": "a switching path, for the crystal as relaxed in r²SCAN", "program": "The DFT code for the ground state"}, "notes": ["The remaining notes are on the crystal's structure and ground state.", "r²SCAN leaves the 4f electron of trivalent Ce at the Fermi level, which can make an insulator a metal. A partly filled 4f shell has several states in r²SCAN, and a calculation can end in one that is up to 0.1 eV per atom above the lowest.", "r²SCAN can choose the wrong magnetic order, or give one to a crystal that really has none."], "caution": "The crystal's structure or ground state is in some doubt; see the notes after the results.", "structure": {"cell": {"a": 9.366, "b": 16.211, "c": 6.947}, "sites": [["Ce", "4a", 0, 0.1597, 0], ["Ce", "4a", 0, 0.2983, 0.4571], ["Ce", "8b", 0.1993, 0.1021, 0.4578], ["N", "4a", 0, 0.1668, 0.3437], ["S", "4a", 0, 0.0285, 0.7285], ["S", "8b", 0.2004, 0.2333, 0.7422], ["Cl", "4a", 0, 0.3721, 0.0707], ["Cl", "8b", 0.1966, 0.4344, 0.5655]], "relaxed_in": "r²SCAN", "starting_structure": "a calculated one from the Materials Project"}, "ground_state": {"method": "r²SCAN", "program": "dft", "energy_above_hull_meV_per_atom": 0, "magnetic_order": "ferrimagnetic"}, "notes_on_the_results": {"notes": ["The polarisation would be the change from a reference, a non-polar structure halfway to the reversed crystal, and each one that DFT was given couldn't be relaxed, or changed too far as it relaxed. The search found only far references, which take a large shear, or a shift of over 1.2 Å for some atom or 0.56 Å as a root mean square. A real crystal may well not switch by so long a route.", "The remaining notes are on the crystal's structure and ground state.", "The crystal's relaxation began in space group P6_3mc with 22 atoms in the primitive cell, and didn't keep that symmetry.", "Beside the open 4f shell of trivalent Ce, the gap in r²SCAN usually opens at the 4f levels, and one of this size was typically a third of HSE06's in our tests."]}, "run_times": {"this_calculation": ["r²SCAN relaxation, with its SCF unconverged, 2 runs (22 atoms, spin-polarised): 3.8 min (36 k-points) and 12 min (80 k-points) on 16 vCPUs (AMD EPYC).", "r²SCAN relaxation, 2 runs (22 atoms, spin-polarised): 36 min (80 k-points, 8 steps) and 99 min (36 k-points, 32 steps) on 32 vCPUs (AMD EPYC).", "r²SCAN relaxation (22 atoms, 36 k-points, spin-polarised, 8 steps): 10 min on 16 vCPUs (AMD EPYC).", "Together these used 79 vCPU-hours."]}}